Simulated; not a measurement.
{"formula": "MoFe2P12", "space_group": "Pbcn", "property": "point defect", "of": {"defect": "N on P's site", "site": ["P", "8d", 0.1686, 0.016, 0.8044]}, "method": {"name": "HSE06 supercell at one k-point, with the atoms held where r²SCAN left them after a search in PBEsol, and corrected for its size", "program": "VASP 6.6.1, with our DFT code for the band gap and the permittivities, and pydefect 0.10.1 for the correction"}, "notes": ["VASP then ran HSE06 on one of the defect's structures and on the perfect cell, with the atoms held. Those are the states that were stable in r²SCAN or might become so, and the hybrid hasn't tested any other charge. The valence-band top is the perfect cell's highest level, moved by r²SCAN's step from its k-point to the true top, and the gap of 0.6 eV is HSE06's by our DFT code.", "An electron that might trap itself beside it wasn't sought. Only the nearest neighbours are listed, so longer bonds may be left out.", "HSE06 may make the gap of a non-magnetic compound of Fe far too wide, as it does pyrite's by over 1 eV, so levels may lie nearer one edge or both than is given.", "The remaining notes are on the crystal's structure and ground state.", "r²SCAN puts the magnetic metals Cr, Fe and Co too low in energy beside many of their compounds, so one that has been made can seem unstable, most of all where that element is among its competing phases."], "caution": "The crystal's structure or ground state is in some doubt; see the notes after the results.", "values": {"host_band_gap_eV": 0.64, "stable_charges": [0], "transition_levels": []}, "structure": {"cell": {"a": 13.734, "b": 5.676, "c": 11.102}, "sites": [["Mo", "4c", 0, 0.1001, 0.25], ["Fe", "8d", 0.1505, 0.3961, 0.5417], ["P", "8d", 0.0081, 0.2461, 0.6012], ["P", "8d", 0.0872, 0.4381, 0.3559], ["P", "8d", 0.0917, 0.235, 0.0609], ["P", "8d", 0.1686, 0.016, 0.8044], ["P", "8d", 0.1893, 0.3807, 0.7295], ["P", "8d", 0.2025, 0.0315, 0.5002]], "relaxed_in": "r²SCAN", "starting_structure": "a measured one from the Crystallography Open Database"}, "ground_state": {"method": "r²SCAN", "program": "our DFT code", "energy_above_hull_meV_per_atom": 3, "magnetic_order": "none"}, "notes_on_the_results": {"notes": ["Charges from +2 to −2 were calculated, in a supercell of 120 atoms whose images lie 11.4 Å apart. There, at one mean-value k-point, away from Γ, VASP relaxed 18 defect structures with PBEsol, and then, with r²SCAN, the best at each charge that the defect held. A relaxation stops, often at its first step in the second functional, once it is predicted to gain under 4 meV more in the first or 8 meV in the second, and that gain is counted. One that runs out of steps may have up to 50 meV left. The size correction (after Kumagai and Oba) uses a static permittivity of 23 to 24 by axis, from our DFT code's perturbation theory with r²SCAN. That functional gives this crystal a direct gap of only 0.53 eV, so the permittivity is a rough one, from a coarse k-mesh that avoids the points of high symmetry. Of three sites it is on the one that is lowest at a charge of 0, by 0.09 and 0.26 eV in PBEsol. Its other charges were started only there, and on another site its levels may differ. Of the six sites that P has, only three were calculated.", "The defect is neutral at every Fermi level, with no level found in the gap. No positive state was found to be stable in the gap. No negative state was found to be stable in the gap.", "Counting from the valence-band top, the study from r²SCAN's energies, in the same gap, has no level in the gap.", "At a charge of 0, it has 3 P at 1.82 to 2.11 Å, where P had 3 P at 2.25 Å and 1 Mo at 2.48 Å (of which 1 Mo is now 2.84 Å away), and lies 0.4 Å off the site.", "The remaining notes are on the crystal's structure and ground state.", "In r²SCAN, a gap as narrow as this crystal's is often half the real one, or less."], "on_the_method": {"known_error": "This sort of defect wasn't checked systematically, but donors' levels deeper than 0.1 eV were 0.3 eV from measured ones on average, and anion vacancies' 0.5 eV."}}, "run_times": {"this_property": ["Our DFT code, r²SCAN single point (60 atoms, 12 k-points): 29 s on 4 vCPUs (AMD EPYC).", "Our DFT code, HSE06 single point with band energies (60 atoms, 8 k-points, bands at 2 k-points): 6.2 min on 32 vCPUs (AMD EPYC).", "Our DFT code, r²SCAN single point with band energies (60 atoms, 45 k-points, bands at 4 k-points): 18 s on 16 vCPUs (AMD EPYC).", "Our DFT code, r²SCAN DFPT permittivity and Born charges with their ground state (60 atoms, 12 k-points): 30 min on 16 vCPUs (AMD EPYC).", "Our DFT code, r²SCAN DFPT Γ-point phonons with their ground state (60 atoms, 12 k-points): 11 h on 16 vCPUs (AMD EPYC).", "pydefect, finite-size charge corrections, 14 runs: 3 to 4 s each on 4 vCPUs (AMD EPYC), summing to 44 s.", "Its runs, timed or not, include those on the perfect crystal, and the semilocal search for the defect's structures."]}}